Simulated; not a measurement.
{"formula": "RbMgSn", "space_group": "C2/m", "property": "band gap", "method": {"name": "HSE06, without phonons or spin–orbit coupling, but for the values that name the coupling", "program": "dft", "known_error": "In our tests on 27 semiconductors to which it gave under 1 eV, HSE06 missed the measured gap by 0.2 eV on average."}, "notes": ["HSE06's band edges were sought on its k-mesh, at points where the ground state's bands lie at or near their edges, and where its own levels pointed to a narrower gap. So a place that symmetry doesn't fix is usually taken from those bands, and is only rough.", "The change that spin–orbit coupling makes to the gap is from HSE06 made self-consistent with it.", "Coordinates of k are in the reciprocal axes of the conventional cell."], "values": {"band_gap_eV": 0.41, "gap_type": "indirect", "valence_top_at": "near k = (0.37, 0, 0.4)", "conduction_bottom_at": "near k = (0.23, 0, 0.27)", "least_direct_gap_eV": 0.55, "least_direct_gap_at": "near k = (0.26, 0, 0.27)", "band_gap_with_spin_orbit_eV": 0.38, "least_direct_gap_with_spin_orbit_eV": 0.47}, "structure": {"cell": {"a": 6.656, "b": 7.933, "c": 8.217, "beta": 95.94}, "sites": [["Rb", "4i", 0.2378, 0, 0.3631], ["Mg", "4g", 0, 0.2008, 0], ["Sn", "4i", 0.3156, 0, 0.8485]], "relaxed_in": "r²SCAN", "starting_structure": "a calculated one from the Alexandria database"}, "ground_state": {"method": "r²SCAN", "program": "dft", "energy_above_hull_meV_per_atom": 29, "band_gap_eV": 0.29, "band_gap_with_spin_orbit_eV": 0.26, "magnetic_order": "none"}, "notes_on_the_results": {"notes": ["At their nearest, the two edges' k-points lie 0.18 Å⁻¹ apart."]}, "run_times": {"this_property": ["HSE06 single point with band energies, 4 runs (6 atoms): from 17 s (18 k-points, bands at 5 k-points) to 42 s (96 k-points, bands at 7 k-points) on 16 vCPUs (Intel Xeon), summing to 1.8 min.", "HSE06+SOC single point with band energies (6 atoms, 18 k-points, bands at 5 k-points): 58 s on 16 vCPUs (Intel Xeon).", "Together these used 45 vCPU-minutes."]}}